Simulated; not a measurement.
{"formula": "C8H12CdN8O4", "space_group": "P2_1/c", "property": "effective masses", "method": {"name": "r²SCAN+rVV10 without spin–orbit coupling or phonons, as the bare bands' conductivity masses, averaged over each edge's carriers at 300 K", "program": "The DFT code and BoltzTraP2 26.3.1"}, "notes": ["A carrier's mass is the harmonic mean over directions.", "The distance to the next band is the least at one k-point, among the states within 0.1 eV of the edge.", "Values are capped at 50 mₑ. A heavier mass is only rough, and the interpolation's noise can make it far too light.", "Coordinates of k are in the reciprocal axes of the conventional cell.", "The remaining notes are on the crystal's structure and ground state.", "The gap in r²SCAN+rVV10 is typically 20 to 30% too narrow, by our tests."], "caution": "Some of these results are doubtful; see the notes after them.", "values": {"electron_mass_mₑ": 4.1, "electron_masses_by_direction_mₑ": {"at 2° from a": 1.8, "at 2° from the normal to the ab plane": 7.2, "along b": 22}, "electron_density_of_states_mass_mₑ": 4.3, "effective_density_of_conduction_states_at_300_K_per_cm3": 2.2e+20, "conduction_bottom_at": "Γ", "distance_to_the_next_conduction_band_eV": 0.0, "hole_mass_mₑ": 4.6, "hole_masses_by_direction_mₑ": {"along a": 1.6, "normal to the ab plane": "over 50", "along b": "over 50"}, "hole_density_of_states_mass_mₑ": 9.5, "effective_density_of_valence_states_at_300_K_per_cm3": 7.3e+20, "valence_top_at": "zone-boundary point k = (0.5, 0.5, −0.5)", "distance_to_the_next_valence_band_eV": 0.0}, "structure": {"cell": {"a": 4.751, "b": 10.986, "c": 12.325, "beta": 102.4}, "sites": [["Cd", "2a", 0, 0, 0], ["C", "4e", 0.2636, 0.0664, 0.6856], ["C", "4e", 0.2854, 0.0882, 0.4883], ["C", "4e", 0.3877, 0.0333, 0.5916], ["C", "4e", 0.3972, 0.0553, 0.3977], ["O", "4e", 0.2755, 0.6744, 0.5322], ["O", "4e", 0.3304, 0.14, 0.0929], ["N", "4e", 0.0323, 0.1637, 0.7886], ["N", "4e", 0.1229, 0.1709, 0.6941], ["N", "4e", 0.1166, 0.0587, 0.8355], ["N", "4e", 0.2626, 0.5047, 0.2736], ["H", "4e", 0.1135, 0.1548, 0.4787], ["H", "4e", 0.3069, 0.7057, 0.607], ["H", "4e", 0.2318, 0.2043, 0.1284], ["H", "4e", 0.312, 0.0973, 0.3177], ["H", "4e", 0.4496, 0.683, 0.5022], ["H", "4e", 0.4832, 0.1027, 0.1516]], "relaxed_in": "r²SCAN+rVV10", "starting_structure": "a measured one from the Crystallography Open Database"}, "ground_state": {"method": "r²SCAN+rVV10", "program": "dft", "energy_above_hull_meV_per_atom": 205, "magnetic_order": "none"}, "notes_on_the_results": {"notes": ["Holes, whose edge lies at the zone-boundary point k = (0.5, 0.5, −0.5): 1.55 mₑ along a, 140 normal to the ab plane and 1300 along b, with a harmonic mean of 4.59. Their density-of-states mass, with all bands and valleys, is 9.49 mₑ. Two bands meet at the edge, to within 5 meV.", "The remaining notes are on the crystal's structure and ground state.", "Its volume ends 10% smaller and its cell's a ends 11% shorter than in the measured structure from which it began. The calculation leaves out thermal and zero-point expansion."], "on_the_method": {"known_error": "We have no test on bands as narrow as its electrons' and holes', whose masses depend strongly on the functional, and whose real carriers often hop as small polarons."}}, "run_times": {"this_property": ["r²SCAN+rVV10 single point with band energies, 6 runs (66 atoms, 20 k-points): from 12 s (bands at 1 k-point) to 73 s (bands at 320 k-points) on 16 vCPUs (AMD EPYC), summing to 3.7 min.", "BoltzTraP2, band interpolation and Boltzmann transport (66 atoms, 4 bands, 181 irreducible k-points): 3 s on 4 vCPUs (AMD EPYC).", "Together these used 59 vCPU-minutes."]}}